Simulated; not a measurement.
{"formula": "BiMn7O12", "space_group": "Cm", "property": "magnetic moments under pressure", "method": {"name": "r²SCAN+U (U = 1.7 eV on Mn), from cells of slightly less and more volume with the shape and atoms relaxed, at 0 K", "program": "dft", "known_error": "In our tests of r²SCAN on three strongly magnetic metals, the net moment's fall with pressure was within 12% of the measured one in two of them, but three times too small in YFe₂, and in 29 crystals whose d ln m/d ln V was 1 or more, another meta-GGA found no magnetic order in half, and typically differed by a factor of two in the rest."}, "notes": ["The values leave out spin–orbit coupling.", "The remaining notes are on the crystal's structure and ground state.", "r²SCAN+U can choose the wrong magnetic order, or give one to a crystal that really has none."], "caution": "Some of these results are doubtful; see the notes after them.", "values": {"log_moment_slope_with_log_volume": 0.09, "hydrostatic_bulk_modulus_GPa": 166}, "structure": {"cell": {"a": 10.579, "b": 7.436, "c": 7.509, "beta": 134.6}, "sites": [["Bi", "2a", -0.0001, 0, -0.0006], ["Mn", "2a", 0.0282, 0, 0.5034], ["Mn", "2a", 0.5295, 0, 0.0098], ["Mn", "2a", 0.5355, 0, 0.5174], ["Mn", "4b", 0.2769, 0.2421, 0.0112], ["Mn", "4b", 0.2831, 0.2492, 0.508], ["O", "2a", 0.201, 0, 0.8634], ["O", "2a", 0.2066, 0, 0.4933], ["O", "2a", 0.8466, 0, 0.5055], ["O", "2a", 0.8584, 0, 0.136], ["O", "4b", 0.0188, 0.3085, 0.1734], ["O", "4b", 0.0404, 0.3113, 0.8451], ["O", "4b", 0.2288, 0.3269, 0.6998], ["O", "4b", 0.3525, 0.1796, 0.3385]], "relaxed_in": "r²SCAN+U (U = 1.7 eV on Mn)", "starting_structure": "a calculated one from the Materials Project"}, "ground_state": {"method": "r²SCAN+U", "program": "dft", "energy_above_hull_meV_per_atom": 32, "magnetic_order": "ferromagnetic", "kind_of_order_is_decided_in_this_method": false}, "notes_on_the_results": {"notes": ["With 2% less and more volume (steps of 0.02 in ln V), and the shape and atoms relaxed, in the same magnetic order, the pressure changes by +3.52 and −3.12 GPa, which is a bulk modulus of 166 GPa. Each 1% of volume changes a by 0.32%, b by 0.16% and c by 0.44%, and the angles too.", "The integral of the spin density's size, which is 1.48 μB per atom, changes by −0.20% when squeezed and by +0.15% when stretched, so d ln m/d ln V is 0.09. The net moment doesn't change.", "Its elastic constants didn't settle whether the structure is mechanically stable, and these results are for it with its symmetry kept.", "The remaining notes are on the crystal's structure and ground state.", "The crystal comes out as a metal with its U, which suits insulators: a U favours moments, and an order of charges or orbitals that would open a gap can be missed."]}, "run_times": {"this_property": ["r²SCAN+U relaxation in a fixed cell, 9 runs (20 atoms, 448 k-points, spin-polarised): from 2.4 min (4 steps) to 5.3 min (6 steps) on 16 vCPUs (AMD EPYC), summing to 37 min."]}}